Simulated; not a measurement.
{"formula": "Ba3In4Sn7", "space_group": "C2/m", "property": "relaxed structure and formation energy", "method": {"name": "r²SCAN", "program": "dft", "known_error": "On alloys and other crystals with few anions or none in our tests, it missed measured formation enthalpies by 0.05 eV per atom and volumes by 1.5% on average. Its competing phases and elements may have used any of our builds. Put on one zero, their energies agreed within 0.13 meV per atom in nine of ten, but about one magnetic run in fifty ended in another state."}, "notes": ["A learned potential took the relaxation's first steps, and DFT finished it. No distortion of lower symmetry was looked for, except any that an order of spins or orbitals brings, so the crystal may be unstable against one.", "The values with spin–orbit coupling rest on a further run, with no atom moved. All the others leave it out.", "The hull is built from a list of measured and predicted phases of these elements, in the same method. Most of those were relaxed by a learned potential and then loosely by DFT, which in a few left the potential's cell as it was.", "The states at the Fermi level are averaged over about 0.1 eV.", "A label such as Ba1 counts that element's sites, in the structure's order.", "The formation energy is relative to bcc Ba, tetragonal In and grey Sn.", "Our list of phases has no other structure of this formula, so none was compared.", "r²SCAN puts grey tin, the reference for Sn, about 0.1 eV per atom too far below white tin, the metal (against the real difference in Mehl et al., arXiv:2010.07168). So a metal's formation energy can be about 0.1 eV too high for each Sn atom, as our fit to measured intermetallics also finds, with a wide scatter. That changes its energy above the hull only where elemental Sn is a competing phase."], "values": {"formation_energy_eV_per_atom": -0.409, "energy_above_hull_meV_per_atom": 73, "cohesive_energy_eV_per_atom": 3.16, "band_gap_eV": 0.0, "states_at_fermi_level_per_eV_per_atom": 0.36, "unenhanced_sommerfeld_coefficient_mJ_per_K2_per_mol_of_atoms": 0.86, "density_g_per_cm3": 6.47, "volume_Å3_per_atom": 31.23, "magnetic_order": "none", "formation_energy_with_spin_orbit_eV_per_atom": -0.41, "band_gap_with_spin_orbit_eV": 0.0, "states_at_fermi_level_with_spin_orbit_per_eV_per_atom": 0.37, "dimensions_of_bonding": 3, "is_polar": false, "nearest_neighbours_Å": {"In–Sn": 2.93, "Sn–Sn": 3.09, "Ba–In": 3.6, "Ba–Sn": 3.62}, "neighbours": {"Ba1": "10 Sn (2 at 3.70 and 8 at 3.95 Å) and 6 In (2 at 3.77 and 4 at 3.99 Å)", "Ba2": "6 In at 3.60 to 4.09 Å and 10 Sn at 3.62 to 4.09 Å", "In1": "6 Sn at 3.02 to 3.39 Å and 4 Ba (2 at 3.60, 1 at 3.77 and 1 at 4.09 Å)", "In2": "5 Sn (1 at 2.93, 2 at 2.98 and 2 at 3.11 Å) and 5 Ba (2 at 3.75 and 3 at 3.99 Å)", "Sn1": "2 In at 3.34 Å, 6 Sn (2 at 3.35 and 4 at 3.54 Å) and 4 Ba at 3.80 Å [cuboctahedron]", "Sn2": "3 In (2 at 2.98 and 1 at 3.11 Å), 3 Sn (1 at 3.35 and 2 at 3.36 Å) and 4 Ba (2 at 3.62, 1 at 3.70 and 1 at 4.09 Å)", "Sn3": "4 In (1 at 2.93, 2 at 3.02 and 1 at 3.11 Å), 1 Sn at 3.09 Å and 5 Ba (2 at 3.74, 2 at 3.95 and 1 at 4.08 Å)", "Sn4": "5 Sn (1 at 3.09, 2 at 3.36 and 2 at 3.54 Å), 3 In (1 at 3.11 and 2 at 3.39 Å) and 4 Ba (1 at 3.75, 1 at 3.76 and 2 at 3.95 Å)"}, "lowest_mixture_of_other_formulas": [{"formula": "BaSn2", "space_group": "P-3m1", "share_of_atoms": 0.429, "formation_energy_eV_per_atom": -0.696, "structure_is_from": "the Materials Project"}, {"formula": "BaIn4", "space_group": "I4/mmm", "share_of_atoms": 0.357, "formation_energy_eV_per_atom": -0.513, "structure_is_from": "the Materials Project"}, {"formula": "Sn", "share_of_atoms": 0.214}], "energy_above_that_mixture_meV_per_atom": 73}, "structure": {"cell": {"a": 19.12, "b": 5.074, "c": 10.997, "beta": 124.97}, "sites": [["Ba", "2a", 0, 0, 0], ["Ba", "4i", 0.3196, 0, 0.319], ["In", "4i", 0.1437, 0, 0.4184], ["In", "4i", 0.328, 0, 0.9644], ["Sn", "2c", 0, 0, 0.5], ["Sn", "4i", 0.1405, 0, 0.8696], ["Sn", "4i", 0.3304, 0, 0.7], ["Sn", "4i", 0.5003, 0, 0.2762]], "relaxed_in": "r²SCAN", "before_relaxation": {"source": "a calculated one from the Alexandria database", "space_group": "C2/m", "cell": {"a": 18.86, "b": 5.232, "c": 11.16, "beta": 125.76}, "sites": [["Ba", "2a", 0, 0, 0], ["Ba", "4i", 0.3135, 0, 0.3135], ["In", "4i", 0.1438, 0, 0.419], ["In", "4i", 0.3283, 0, 0.9679], ["Sn", "2c", 0, 0, 0.5], ["Sn", "4i", 0.1345, 0, 0.8636], ["Sn", "4i", 0.3377, 0, 0.708], ["Sn", "4i", 0.4992, 0, 0.2894]]}}, "notes_on_the_results": {"notes": ["No moments survive from a start with parallel spins."]}, "run_times": {"relaxation_and_ground_state": ["The learned potential PET-MAD, first guess at the structure, which DFT may not use (14 atoms): 20 s on 4 vCPUs (AMD EPYC).", "r²SCAN single point (14 atoms, 24 k-points, spin-polarised): 19 s on 4 vCPUs (AMD EPYC).", "r²SCAN single point, 3 runs (14 atoms): from 8 s (96 k-points, light settings) to 20 s (240 k-points) on 16 vCPUs (AMD EPYC), summing to 42 s.", "r²SCAN relaxation (14 atoms, 96 k-points, 8 steps): 23 s on 16 vCPUs (AMD EPYC).", "r²SCAN single point with band energies (14 atoms, 120 k-points, bands at 168 k-points): 26 s on 16 vCPUs (AMD EPYC).", "r²SCAN single point with density of states (14 atoms, 54 k-points, 432-point k-mesh for the density of states): 26 s on 16 vCPUs (AMD EPYC).", "r²SCAN+SOC single point with density of states (14 atoms, 54 k-points, 432-point k-mesh for the density of states): 67 s on 16 vCPUs (AMD EPYC).", "Together these used 52 vCPU-minutes."]}}